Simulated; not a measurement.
{"material": "amorphous SiO₂/largely crystalline HfO₂ with an oxide layer of 50% Pr and 50% Ti, at 3.6×10¹⁴ cations/cm²", "family": "thinner and thicker dipole layers between amorphous silica and largely crystalline hafnia", "design": {"dopant": "Pr", "codopant": "Ti", "share": 50, "cations": 4}, "added_cations_1e14_per_cm2": {"Pr": 1.81, "Ti": 1.81}, "method": "Learned potentials made this structure. NEP89 quenched the two films, and PET-MAD relaxed them, and then, with every mass set to 25 u, melted the middle of the stack at 5000 K, held it at 3200 K for 4.5 ps, cooled it to 1400 K in 9 ps and then to 100 K, and relaxed it. r²SCAN in our DFT code at 500 eV (PAW, Γ point, dipole correction) then relaxed it for up to 12 steps, towards 0.12 eV/Å. Atoms tagged 0 stayed where the potentials put them, and those tagged 2 moved as one body. The undoped stacks' and crystalline oxides' values were calculated beforehand in our DFT code, with the same PAW files. A threshold shift is the vacuum step of a blank, which is the same stack with a layer of HfO₂, less this stack's. The learned potential is poor for open 4f shells, so it melted La in place of Pr, and only the DFT relaxation tells the two apart. There Pr is trivalent, with its 4f electrons held in the core, so their levels are left out of the gap. The blank's layer has as many cations as this one. What HSE06 adds to the blank is taken from a blank with eight. No cell was tested for whether bonds still join the silica to the hafnia.", "check_against_measurements": "At this dose the method failed its check. With La, Al and Y, mean shifts from the blank were 0.165 V off, where predicting no shift gives 0.166, though the three came out in the measured order. From the stack with no layer, which wasn't the check's zero, they were 0.05 V off. The measured values were interpolated or scaled from other doses, and the other elements and quantities are unchecked at this one. No measured shift was compared for Pr. Measured with Ti alone, in other stacks: about +0.25 V for 1 nm of its oxide (Maeng et al., Applied Physics Letters 96, 082905, 2010).", "limits": "There is no silicon channel, gate metal or fixed charge, and the layer was put at the interface by hand. The potentials have no explicit long-range electrostatics. PET-MAD's energies favour large dipoles more than r²SCAN's do, so it probably exaggerates differences between layers. The slab's free faces can set its gap. The melt's height is fixed by an assumed volume for each oxide, which the added thickness mostly repeats.", "note": "This is one small glass. Its step scatters from glass to glass by 0.6 to 1.2 V, depending on the layer, so only the mean of many is a prediction. A state's shares are as our DFT code divides it among the atoms, and another division would give other shares.", "caution": "Some of these results are doubtful; see the notes after them.", "zero_of_the_shifts": "The blank only adds HfO₂ to HfO₂, which should shift nothing, yet its vacuum step lies 0.21 ± 0.05 V from that of the stack with no layer, for an unknown cause. So the zero of these shifts is unsure by about that much, and those from the blank were mostly more negative than the measured ones.", "threshold_shift_of_all_cells_V": {"mean": -0.266, "standard_error": 0.067, "cells": 128, "mean_from_the_stack_with_no_layer": -0.053}, "r2SCAN": {"vacuum_step_hafnia_less_silica_eV": -1.085, "slab_gap_eV": 3.312, "highest_filled_state_shares": {"O": 0.95, "Si": 0.0, "Hf": 0.05, "Pr": 0.0, "Ti": 0.0}, "lowest_empty_state_shares": {"O": 0.22, "Si": 0.0, "Hf": 0.06, "Pr": 0.0, "Ti": 0.71}, "threshold_shift_V": -0.514, "largest_force_left_eV_per_angstrom": 0.076, "dopants": {"Pr": {"effective_coordination_number": 4.2, "oxygen_bond_angstrom": 2.362, "share_of_its_oxygens_on_Si": 0.71, "share_of_its_oxygens_on_Hf": 0.57}, "Ti": {"effective_coordination_number": 5.54, "oxygen_bond_angstrom": 1.945, "share_of_its_oxygens_on_Si": 0.08, "share_of_its_oxygens_on_Hf": 0.92}}, "Si_O_Si_bridges": 42, "oxygens_on_one_Si": 12, "O_O_bonds": 0}, "structure_from_the_learned_potentials": {"cell_angstrom": [10.5, 10.5, 28.0], "elements": "O O Si O O Si O Si Si O O O Si O O O O O O O O O O Si O O O O O Si Si O Si Si O O O O Si O O O O Si Si O Si Si Si O O Si Si O Si O O O Si O O O Si O Si O O Si O O O Si O O Hf O O O Hf O Hf O O O O O O Hf O O Hf O O O O O Hf O Hf O Hf O Hf O Hf Hf O Hf Hf Hf O Hf O O Hf O O Hf O Hf O Hf O O O O O O O O Hf Hf O Hf O O O O Hf O Hf O O O O Pr O Ti O O O Ti O Pr O", "tags": "10111001000001111011110001100110010111100010001010000010110100100001101012122121121112211211112112221122221222212121212211221221111211122221121211111111111", "positions_angstrom": [[8.516, 6.115, 17.449], [4.267, 9.809, 8.77], [1.614, 7.956, 11.023], [9.868, 0.784, 11.964], [9.875, 2.866, 13.62], [1.011, 0.326, 6.723], [6.202, 9.382, 6.85], [6.238, 7.513, 12.965], [4.406, 6.244, 7.191], [1.91, 1.123, 5.621], [3.037, 5.492, 7.582], [6.726, 3.792, 5.162], [10.164, 8.204, 6.61], [1.174, 6.784, 9.982], [4.632, 7.297, 12.837], [2.138, 7.227, 12.348], [8.525, 4.857, 15.398], [7.624, 4.59, 7.58], [2.669, 8.994, 10.373], [8.478, 3.04, 11.563], [2.507, 1.126, 10.043], [0.384, 8.942, 11.277], [8.337, 10.475, 7.84], [10.288, 6.881, 9.151], [7.386, 8.302, 8.889], [2.014, 3.792, 9.341], [6.774, 7.416, 11.42], [5.408, 3.419, 7.444], [9.9, 5.67, 8.146], [3.27, 6.564, 13.296], [4.407, 2.939, 16.512], [10.489, 1.35, 7.428], [3.357, 1.663, 6.148], [2.131, 2.662, 10.502], [8.288, 2.269, 6.508], [0.705, 2.817, 11.257], [5.032, 2.808, 13.464], [3.348, 2.95, 11.529], [7.87, 8.007, 10.392], [9.252, 4.658, 5.658], [2.946, 2.609, 7.429], [0.332, 9.541, 5.997], [6.575, 1.358, 10.888], [2.288, 4.052, 7.757], [7.985, 3.82, 6.19], [8.599, 2.178, 9.144], [7.523, 2.521, 10.332], [4.647, 9.438, 7.229], [2.784, 10.212, 9.3], [0.233, 6.815, 5.975], [1.908, 10.267, 7.947], [6.268, 4.406, 8.433], [8.918, 1.454, 7.746], [4.84, 5.424, 5.826], [9.892, 2.388, 12.08], [10.433, 8.205, 8.224], [3.746, 4.174, 15.762], [6.577, 3.78, 9.87], [7.622, 9.087, 7.503], [9.095, 6.958, 10.25], [4.16, 0.255, 6.376], [5.475, 5.844, 8.4], [9.643, 9.697, 11.93], [4.175, 7.852, 6.982], [10.364, 5.351, 6.613], [8.543, 8.26, 6.45], [1.026, 4.237, 6.756], [3.514, 3.331, 13.125], [3.284, 4.952, 13.145], [4.233, 2.712, 5.232], [6.52, 8.985, 13.602], [5.255, 3.833, 5.847], [3.069, 9.132, 17.548], [6.698, 0.813, 22.778], [6.868, 2.758, 18.699], [6.701, 4.312, 22.788], [1.446, 0.811, 22.778], [9.189, 2.574, 16.65], [2.742, 9.553, 22.409], [9.417, 9.095, 13.376], [6.968, 6.011, 18.776], [9.468, 2.561, 21.019], [6.054, 3.023, 16.762], [3.628, 2.716, 17.954], [5.611, 9.489, 17.268], [9.139, 7.813, 22.83], [6.746, 6.059, 20.826], [2.248, 5.556, 16.164], [5.702, 4.414, 19.19], [6.742, 9.563, 20.821], [0.716, 2.234, 15.047], [0.245, 0.833, 19.125], [3.191, 6.246, 17.693], [8.051, 8.072, 18.777], [6.747, 2.569, 20.824], [8.565, 7.917, 15.626], [8.294, 9.874, 14.78], [1.494, 6.057, 20.826], [2.744, 2.557, 22.412], [6.698, 7.814, 22.779], [7.114, 9.84, 18.619], [0.141, 9.576, 17.206], [7.994, 9.559, 22.404], [4.214, 9.555, 21.019], [0.08, 0.811, 21.304], [7.995, 2.559, 22.408], [6.815, 6.329, 13.921], [7.995, 6.06, 22.411], [2.743, 6.055, 22.414], [0.08, 7.81, 21.305], [3.888, 7.807, 22.836], [4.172, 0.411, 17.676], [3.892, 4.305, 22.838], [8.354, 9.434, 10.982], [5.328, 7.807, 21.308], [8.171, 10.144, 16.836], [4.217, 6.057, 21.025], [9.713, 7.804, 17.523], [1.446, 7.807, 22.781], [0.083, 4.31, 21.309], [2.806, 0.623, 19.132], [1.446, 9.61, 18.736], [9.139, 0.807, 22.83], [9.466, 9.561, 21.013], [8.21, 4.182, 18.732], [3.887, 0.802, 22.832], [1.497, 2.567, 20.825], [0.869, 4.03, 15.893], [1.165, 1.557, 16.936], [5.609, 0.879, 19.077], [4.522, 7.642, 17.476], [5.334, 4.309, 21.312], [5.445, 7.572, 19.18], [1.74, 2.381, 18.714], [0.488, 3.969, 18.797], [4.219, 2.56, 21.025], [1.493, 9.558, 20.822], [9.142, 4.308, 22.832], [5.328, 0.807, 21.306], [0.36, 7.942, 19.189], [9.766, 4.482, 17.243], [1.45, 4.31, 22.787], [2.342, 2.468, 13.892], [9.467, 6.06, 21.022], [0.434, 6.312, 16.86], [7.366, 3.144, 14.48], [4.24, 1.397, 15.939], [7.598, 6.4, 15.615], [7.223, 0.942, 14.03], [8.175, 1.113, 18.705], [2.929, 6.883, 14.852], [9.634, 0.849, 17.29], [6.091, 6.457, 16.82], [5.505, 0.573, 12.612], [9.881, 0.615, 15.222]]}, "structure_after_r2SCAN": {"cell_angstrom": [10.5, 10.5, 28.0], "elements": "O O Si O O Si O Si Si O O O Si O O O O O O O O O O Si O O O O O Si Si O Si Si O O O O Si O O O O Si Si O Si Si Si O O Si Si O Si O O O Si O O O Si O Si O O Si O O O Si O O Hf O O O Hf O Hf O O O O O O Hf O O Hf O O O O O Hf O Hf O Hf O Hf O Hf Hf O Hf Hf Hf O Hf O O Hf O O Hf O Hf O Hf O O O O O O O O Hf Hf O Hf O O O O Hf O Hf O O O O Pr O Ti O O O Ti O Pr O", "tags": "10111001000001111011110001100110010111100010001010000010110100100001101012122121121112211211112112221122221222212121212211221221111211122221121211111111111", "positions_angstrom": [[8.698, 6.413, 17.481], [4.267, 9.809, 8.77], [1.608, 8.007, 11.004], [9.875, 0.903, 11.905], [9.932, 3.011, 13.609], [1.011, 0.326, 6.723], [6.202, 9.382, 6.85], [6.297, 7.712, 13.005], [4.406, 6.244, 7.191], [1.91, 1.123, 5.621], [3.037, 5.492, 7.582], [6.726, 3.792, 5.162], [10.164, 8.204, 6.61], [1.167, 6.807, 9.994], [4.69, 7.52, 12.867], [2.178, 7.324, 12.326], [8.667, 5.118, 15.436], [7.624, 4.59, 7.58], [2.659, 9.028, 10.343], [8.546, 3.163, 11.533], [2.536, 1.168, 10.043], [0.399, 9.012, 11.272], [8.337, 10.475, 7.84], [10.288, 6.881, 9.151], [7.386, 8.302, 8.889], [2.071, 3.817, 9.35], [6.834, 7.529, 11.472], [5.408, 3.419, 7.444], [9.9, 5.67, 8.146], [3.345, 6.724, 13.26], [4.586, 3.215, 16.501], [10.489, 1.35, 7.428], [3.357, 1.663, 6.148], [2.203, 2.707, 10.525], [8.288, 2.269, 6.508], [0.79, 2.902, 11.293], [5.168, 3.042, 13.477], [3.432, 2.997, 11.546], [7.904, 8.065, 10.392], [9.252, 4.658, 5.658], [2.946, 2.609, 7.429], [0.332, 9.541, 5.997], [6.652, 1.415, 10.982], [2.288, 4.052, 7.757], [7.985, 3.82, 6.19], [8.599, 2.178, 9.144], [7.562, 2.562, 10.355], [4.647, 9.438, 7.229], [2.794, 10.247, 9.296], [0.233, 6.815, 5.975], [1.908, 10.267, 7.947], [6.268, 4.406, 8.433], [8.918, 1.454, 7.746], [4.84, 5.424, 5.826], [9.948, 2.5, 12.075], [10.433, 8.205, 8.224], [3.886, 4.443, 15.776], [6.587, 3.793, 9.872], [7.622, 9.087, 7.503], [9.099, 6.979, 10.252], [4.16, 0.255, 6.376], [5.475, 5.844, 8.4], [9.665, 9.81, 11.891], [4.175, 7.852, 6.982], [10.364, 5.351, 6.613], [8.543, 8.26, 6.45], [1.026, 4.237, 6.756], [3.638, 3.509, 13.106], [3.451, 5.125, 13.058], [4.233, 2.712, 5.232], [6.579, 9.186, 13.63], [5.255, 3.833, 5.847], [3.275, 9.432, 17.592], [6.894, 1.127, 22.81], [7.022, 3.057, 18.724], [6.897, 4.626, 22.819], [1.643, 1.125, 22.81], [9.425, 2.824, 16.604], [2.938, 9.867, 22.441], [9.448, 9.279, 13.364], [7.158, 6.31, 18.807], [9.664, 2.875, 21.05], [6.235, 3.327, 16.74], [3.837, 2.988, 17.959], [5.819, 9.787, 17.31], [9.336, 8.127, 22.862], [6.942, 6.373, 20.858], [2.39, 5.824, 16.208], [5.888, 4.716, 19.216], [6.939, 9.877, 20.852], [0.825, 2.513, 15.08], [0.439, 1.137, 19.151], [3.387, 6.555, 17.693], [8.23, 8.358, 18.832], [6.943, 2.883, 20.856], [8.737, 8.175, 15.646], [8.504, 10.144, 14.844], [1.691, 6.371, 20.858], [2.941, 2.871, 22.444], [6.895, 8.128, 22.811], [7.308, 10.137, 18.664], [0.37, 9.868, 17.231], [8.19, 9.873, 22.436], [4.411, 9.869, 21.05], [0.277, 1.125, 21.336], [8.191, 2.873, 22.44], [6.885, 6.546, 13.985], [8.191, 6.374, 22.443], [2.94, 6.369, 22.445], [0.276, 8.124, 21.337], [4.084, 8.121, 22.868], [4.367, 0.704, 17.704], [4.089, 4.619, 22.87], [8.41, 9.506, 10.92], [5.525, 8.121, 21.34], [8.418, 10.346, 16.917], [4.413, 6.371, 21.057], [9.878, 8.115, 17.562], [1.642, 8.121, 22.813], [0.28, 4.624, 21.34], [2.999, 0.929, 19.158], [1.648, 9.905, 18.766], [9.335, 1.121, 22.861], [9.662, 9.875, 21.044], [8.387, 4.447, 18.716], [4.083, 1.116, 22.863], [1.693, 2.881, 20.857], [0.999, 4.334, 15.858], [1.353, 1.863, 16.957], [5.805, 1.182, 19.109], [4.72, 7.94, 17.522], [5.53, 4.623, 21.344], [5.622, 7.868, 19.223], [1.94, 2.678, 18.739], [0.694, 4.264, 18.775], [4.416, 2.874, 21.056], [1.689, 9.872, 20.854], [9.339, 4.622, 22.864], [5.525, 1.121, 21.338], [0.534, 8.254, 19.218], [9.937, 4.774, 17.249], [1.646, 4.624, 22.818], [2.469, 2.708, 13.934], [9.663, 6.374, 21.054], [0.594, 6.6, 16.905], [7.493, 3.44, 14.423], [4.435, 1.663, 15.944], [7.759, 6.668, 15.642], [7.37, 1.185, 14.17], [8.359, 1.427, 18.7], [2.965, 7.054, 14.798], [9.844, 1.132, 17.336], [6.277, 6.759, 16.869], [5.612, 0.752, 12.813], [10.087, 0.819, 15.245]]}, "notes_on_the_results": {"known_limit": "Where our DFT code holds a lanthanide's 4f shell in the core, it uses pslibrary's PAW files with an added f projector. That projector was set by agreement with VASP, so a repeat in VASP isn't wholly independent. "}, "run_times": ["melt and quench of 2 cells with the learned potential PET-MAD, 64 runs (155 atoms): 2,982 to 7,378 s each on 4 vCPUs (AMD EPYC, Intel Xeon).", "r²SCAN relaxation in our DFT code, 128 runs (155 atoms): 131 to 1,157 s each on 16 vCPUs (AMD EPYC, Intel Xeon).", "HSE06 single point in our DFT code, 4 runs (155 atoms): 582 to 663 s each on 16 vCPUs (AMD EPYC)."]}